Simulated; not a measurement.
{"formula": "Fr2KCuF6", "space_group": "Fm-3m", "property": "electric field gradients and quadrupole couplings", "method": {"name": "r²SCAN", "program": "dft", "known_error": "In our tests on 74 crystals, none a known magnet or with a U, 83 quadrupole couplings lay typically 10% from the measured ones, but small ones can be far off, and in four salts with nearly degenerate d orbitals Fe's Mössbauer splittings were mostly 1.6 to 3 times too large."}, "notes": ["The gradients are for atoms at rest. Vzz is the tensor's principal value of largest size. A coupling is the size of eQVzz/h, for the isotope's tabulated quadrupole moment Q (Stone, IAEA, INDC(NDS)-0833, 2021).", "The gradients are those of the magnetic state, whose order, uneven filling of the orbitals or slight distortion can give a site a gradient or an asymmetry that the structure's symmetry forbids. Where it makes a site's atoms differ, the largest is given. An NQR line leaves out the hyperfine field of that order, which would split it.", "The values leave out spin–orbit coupling.", "The remaining notes are on the crystal's structure and ground state.", "Nearly all the compounds of Fr from which the hull is built are copies of like elements' compounds, so a missing competing phase is likelier than usual.", "r²SCAN can choose the wrong magnetic order, or give one to a crystal that really has none."], "caution": "The crystal's structure or ground state is in some doubt; see the notes after the results.", "structure": {"cell": {"a": 9.057}, "sites": [["Fr", "8c", 0.25, 0.25, 0.25], ["K", "4a", 0, 0, 0], ["Cu", "4b", 0.5, 0.5, 0.5], ["F", "24e", 0.2894, 0, 0]], "relaxed_in": "r²SCAN", "starting_structure": "a guess, made by putting other elements into another crystal's structure, with its cell estimated from like compounds, by learned potentials and a fit to DFT's volumes"}, "values": {"sites": {"Fr": {"Vzz_1e21_V_per_m2": 0.0}, "K": {"Vzz_1e21_V_per_m2": 0.006, "asymmetry": 0.0, "isotope": "39K", "quadrupole_coupling_size_MHz": 0.0094, "highest_NQR_line_MHz": 0.0047}, "Cu": {"Vzz_1e21_V_per_m2": 0.0}, "F": {"Vzz_1e21_V_per_m2": 12.6, "asymmetry": 0.0, "Vzz_axis": "along ⟨100⟩ (towards a neighbouring Cu)"}}}, "ground_state": {"method": "r²SCAN", "program": "dft", "energy_above_hull_meV_per_atom": 0, "magnetic_order": "antiferromagnetic"}, "notes_on_the_results": {"notes": ["Among the atoms of F, Vzz lies along 3 different directions.", "By Löwdin's projections, F's p orbital along the axis of Vzz holds 1.79 electrons, and the two across it 1.97 each on average. These counts move charge from anions to cations, so they compare only between sites with like neighbours, and to about 0.03 electron. In our tests an imbalance of under 0.2 electron followed the gradient poorly.", "The remaining notes are on the crystal's structure and ground state.", "Without a U, the gap in r²SCAN of a compound with moments on an open d shell can be several times too narrow."]}, "run_times": {"this_property": ["r²SCAN single point with electric field gradients (20 atoms, 108 k-points, spin-polarised): 19 s on 16 vCPUs (Intel Xeon).", "r²SCAN single point (20 atoms, 108 k-points, spin-polarised): 22 s on 16 vCPUs (Intel Xeon).", "Together these used 11 vCPU-minutes."]}}